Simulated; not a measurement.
{"formula": "Na10YbSn12", "space_group": "I-43m", "property": "Bader charges", "method": {"name": "r²SCAN, with Bader's analysis of the density", "program": "our DFT code", "known_error": "In our tests on over 100 crystals, our DFT code's and VASP's mean charges of an element differed by 0.01 e in the median, and by about 0.3 e at most, in perchlorates, where our DFT code's match a calculation with all the electrons."}, "notes": ["A Bader charge is not an oxidation state: in a salt it's usually smaller, and in an alloy it also counts how the atoms share the space.", "Our own script averages the atoms' charges, and gives any maximum of the density on a bond between two like atoms of a non-metal or metalloid to those atoms.", "The values leave out spin–orbit coupling.", "The remaining notes are on the crystal's structure and ground state.", "r²SCAN binds trivalent Yb too weakly, by about 0.6 eV for each Yb atom beyond its usual error, and divalent YbCl₂ by 0.4, in our tests against measurement. It also puts Yb's filled 4f levels too high, which narrows the gap of a compound of divalent Yb or closes it.", "The ground state's band edges weren't searched for again with spin–orbit coupling, so its gap with that may be too wide. The ground state's two gaps alone don't show whether spin–orbit coupling has inverted the bands.", "With spin–orbit coupling a gap in r²SCAN is usually too narrow, unless the bands are inverted, so it needn't be nearer the real one than the gap without."], "values": {"mean_charges_e": {"Na": 0.81, "Yb": 1.32, "Sn": -0.79}, "mean_basin_volumes_Å3": {"Na": 11.7, "Yb": 18.9, "Sn": 47.1}}, "structure": {"cell": {"a": 11.194}, "sites": [["Na", "8c", 0.1941, 0.1941, 0.1941], ["Na", "12d", 0.25, 0.5, 0], ["Yb", "2a", 0, 0, 0], ["Sn", "24g", 0.0907, 0.0907, 0.7219]], "relaxed_in": "r²SCAN", "starting_structure": "a measured one from the Crystallography Open Database"}, "ground_state": {"method": "r²SCAN", "program": "our DFT code", "energy_above_hull_meV_per_atom": 0, "magnetic_order": "none"}, "notes_on_the_results": {"notes": ["The remaining notes are on the crystal's structure and ground state.", "At its size, the gap in r²SCAN is typically 20 to 40% too narrow, by our tests, and can be under half the real one."]}, "run_times": {"this_property": ["Our DFT code, r²SCAN single point with Bader charges (23 atoms, 4×4×4 k-mesh): 69 s on 4 vCPUs (AMD EPYC)."]}}